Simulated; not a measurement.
{"formula": "GdAlO3", "space_group": "Pnma", "property": "thermal expansion", "method": {"name": "the quasi-harmonic approximation to first order (Grüneisen's relation), by finite displacements in r²SCAN", "program": "The DFT code for the forces and stresses, with our own scripts for the phonons and their sums", "known_error": "In our test of r²SCAN on 31 insulators without moments, mostly simple and all bonded in three dimensions, the mean coefficient near 300 K was typically 9% from the measured one, and nine in ten were within 20%, while the seven whose axes were compared, all uniaxial, were typically 1 × 10⁻⁶/K off along an axis and 4 at worst, which a crystal that expands more may exceed."}, "notes": ["The phonons are frozen waves at 4 special wavevectors, in supercells of up to 40 atoms, with the crystal pulled and pushed by up to 0.8%.", "The modes and the stiffness are kept as at 0 K, so above 300 K a real crystal's coefficient usually rises further than these do.", "The full quasi-harmonic approximation, which lets the crystal soften as it swells and here, as a simplification, takes each frequency as a straight line in the strain, tends to overshoot in insulators.", "The listed modes are at the volume of 0 K, and their Grüneisen parameters are for pressure from all sides. A single mode's is less sure than a group's, above all at a low frequency.", "Left out are defects, melting and other changes of phase, and any anharmonicity beyond the modes' shift with strain.", "The spins are held in their order of 0 K at every temperature, so the change of volume as that order is lost, as in Invar, is left out too, as is their heat capacity.", "Heat's excitation of an ion's low-lying d or f levels isn't calculated, so where such levels are unequally filled the axes can be far off.", "A mean coefficient is over the directions, and at one temperature unless a range is named. The bulk moduli are Reuss's bound. Those at 0 and 300 K are the static lattice's at those temperatures' volumes, so they have only the softening that comes from swelling. The modes are grouped by frequency, and their Grüneisen parameters are weighted by heat capacity. Those, the thermal pressures and any compliances are at the volume of 0 K with zero-point motion, and the mean coefficient is the thermal pressure over three times the modulus there.", "Wavevectors q are in the reciprocal axes of the conventional cell.", "The remaining notes are on the crystal's structure and ground state.", "The gap in r²SCAN is typically 20 to 30% too narrow, by our tests.", "r²SCAN can choose the wrong magnetic order, or give one to a crystal that really has none."], "values": {"mean_linear_expansion_at_300_K_1e-6_per_K": 6.6, "expansion_by_axis_at_300_K_1e-6_per_K": {"a": 2.1, "b": 8.9, "c": 8.9}, "thermal_pressure_by_axis_at_300_K_MPa_per_K": {"a": 2.8, "b": 4.5, "c": 5.0}, "compliances_at_0_K_per_TPa": {"S11": 4.18, "S22": 3.92, "S33": 3.27, "S12": -1.18, "S13": -0.82, "S23": -1.14}, "mean_linear_expansion_by_temperature_1e-6_per_K": {"100 K": 2.1, "200 K": 4.9, "300 K": 6.6, "400 K": 7.6, "500 K": 8.1, "700 K": 8.6, "1000 K": 8.9, "1300 K": 9.0}, "mean_linear_expansion_from_300_to_1000_K_1e-6_per_K": 8.3, "fully_quasi_harmonic_expansion_at_300_K_1e-6_per_K": 6.8, "mean_gruneisen_parameter_at_300_K": 1.33, "mean_frequency_by_third_of_the_modes_cm-1": {"lowest": 170, "middle": 396, "highest": 591}, "gruneisen_parameter_by_third_of_the_modes": {"lowest": 1.2, "middle": 1.3, "highest": 1.6}, "part_of_mean_expansion_by_third_of_the_modes_1e-6_per_K": {"lowest": 2.4, "middle": 2.2, "highest": 1.9}, "thermal_pressure_at_300_K_MPa_per_K": 3.9, "zero_point_swelling_percent_of_volume": 0.81, "volume_at_300_K_Å3_per_atom": 10.48, "density_at_300_K_g_per_cm3": 7.36, "static_bulk_modulus_GPa": 202, "bulk_modulus_at_0_K_GPa": 196, "bulk_modulus_at_300_K_GPa": 194, "heat_capacity_at_constant_pressure_at_300_K_J_per_K_mol_atoms": 18.6, "specific_heat_at_300_K_J_per_g_K": 0.401, "calculated_wavevectors": [{"at": "q = (0, 1/2, 0)", "percent_of_zone": 25.0, "modes_as_cm-1_and_gruneisen_parameter": [[80, -0.1], [80, -0.1], [83, 1.0], [83, 1.0], [119, 1.4], [119, 1.4], [122, 1.8], [122, 1.8], [138, 1.0], [138, 1.0], [143, 1.4], [143, 1.4], [209, 0.31], [209, 0.31], [220, 1.7], [220, 1.7], [236, 0.64], [236, 0.64], [272, 0.09], [272, 0.09], [297, 1.38], [297, 1.38], [334, 1.14], [334, 1.14], [366, 1.34], [366, 1.34], [372, 0.83], [372, 0.83], [392, 1.22], [392, 1.22], [420, 1.43], [420, 1.43], [424, 1.48], [424, 1.48], [441, 1.5], [441, 1.5], [448, 2.24], [448, 2.24], [461, 1.17], [461, 1.17], [468, 2.41], [468, 2.41], [525, 0.93], [525, 0.93], [528, 2.55], [528, 2.55], [532, 1.09], [532, 1.09], [552, 0.91], [552, 0.91], [610, 1.44], [610, 1.44], [618, 1.75], [618, 1.75], [640, 2.07], [640, 2.07], [710, 1.4], [710, 1.4], [731, 1.66], [731, 1.66]]}, {"at": "q = (1/2, 1/2, 0)", "percent_of_zone": 25.0, "modes_as_cm-1_and_gruneisen_parameter": [[93, 1.5], [93, 1.5], [93, 1.5], [93, 1.5], [107, 1.6], [107, 1.6], [107, 1.6], [107, 1.6], [136, 1.1], [136, 1.1], [136, 1.1], [136, 1.1], [241, 1.18], [241, 1.18], [241, 1.18], [241, 1.18], [255, 1.3], [255, 1.3], [255, 1.3], [255, 1.3], [337, 1.27], [337, 1.27], [337, 1.27], [337, 1.27], [363, 1.55], [363, 1.55], [363, 1.55], [363, 1.55], [411, 1.11], [411, 1.11], [411, 1.11], [411, 1.11], [428, 1.14], [428, 1.14], [428, 1.14], [428, 1.14], [474, 1.4], [474, 1.4], [474, 1.4], [474, 1.4], [487, 1.65], [487, 1.65], [487, 1.65], [487, 1.65], [559, 2.1], [559, 2.1], [559, 2.1], [559, 2.1], [573, 1.95], [573, 1.95], [573, 1.95], [573, 1.95], [593, 0.81], [593, 0.81], [593, 0.81], [593, 0.81], [730, 1.7], [730, 1.7], [730, 1.7], [730, 1.7]]}, {"at": "q = (0, 1/2, 1/2)", "percent_of_zone": 25.0, "modes_as_cm-1_and_gruneisen_parameter": [[94, 0.3], [94, 0.3], [102, 1.0], [102, 1.0], [110, 1.1], [110, 1.1], [117, 1.6], [117, 1.6], [124, 1.6], [124, 1.6], [133, 1.2], [133, 1.2], [225, 1.19], [225, 1.19], [245, 1.29], [245, 1.29], [268, 1.28], [268, 1.28], [270, 0.65], [270, 0.65], [297, 0.44], [297, 0.44], [309, 1.17], [309, 1.17], [362, 1.57], [362, 1.57], [367, 1.34], [367, 1.34], [394, 1.31], [394, 1.31], [424, 1.32], [424, 1.32], [427, 1.18], [427, 1.18], [437, 1.26], [437, 1.26], [466, 1.5], [466, 1.5], [467, 1.52], [467, 1.52], [481, 1.02], [481, 1.02], [482, 1.85], [482, 1.85], [545, 2.33], [545, 2.33], [560, 2.34], [560, 2.34], [560, 2.16], [560, 2.16], [575, 1.73], [575, 1.73], [610, 0.83], [610, 0.83], [615, 0.82], [615, 0.82], [730, 1.74], [730, 1.74], [735, 1.69], [735, 1.69]]}, {"at": "q = (1/2, 1/2, 1/2)", "percent_of_zone": 25.0, "modes_as_cm-1_and_gruneisen_parameter": [[90, 1.3], [90, 1.3], [90, 1.3], [90, 1.3], [110, 1.6], [110, 1.6], [110, 1.6], [110, 1.6], [141, 1.0], [141, 1.0], [141, 1.0], [141, 1.0], [271, 0.81], [271, 0.81], [271, 0.81], [271, 0.81], [291, 1.5], [291, 1.5], [291, 1.5], [291, 1.5], [310, 1.14], [310, 1.14], [310, 1.14], [310, 1.14], [367, 1.54], [367, 1.54], [367, 1.54], [367, 1.54], [383, 1.32], [383, 1.32], [383, 1.32], [383, 1.32], [420, 1.4], [420, 1.4], [420, 1.4], [420, 1.4], [474, 1.36], [474, 1.36], [474, 1.36], [474, 1.36], [482, 1.55], [482, 1.55], [482, 1.55], [482, 1.55], [542, 1.94], [542, 1.94], [542, 1.94], [542, 1.94], [611, 2.08], [611, 2.08], [611, 2.08], [611, 2.08], [626, 0.98], [626, 0.98], [626, 0.98], [626, 0.98], [701, 1.63], [701, 1.63], [701, 1.63], [701, 1.63]]}]}, "measured": ["The measured bulk modulus is 191 GPa, from the cell's volume under pressure (quoted by Ardit, Journal of Physics and Chemistry of Solids, 2015).", "Measured: bulk modulus 191 GPa (orthorhombic perovskite, single crystal, single-crystal XRD).", "Measured: bulk modulus 203 GPa.", "Measured: density 7.44 g/cm³ (perovskite, from unit-cell volume).", "Measured: density 7.44 g/cm³ (perovskite).", "Measured: volume 10.38 Å³/atom (295 K, diffraction)."], "structure": {"cell": {"a": 5.307, "b": 7.444, "c": 5.247}, "sites": [["Gd", "4c", 0.0396, 0.25, 0.4911], ["Al", "4a", 0, 0, 0], ["O", "4c", 0.4849, 0.25, 0.5742], ["O", "8d", 0.2147, 0.5395, 0.7152]], "relaxed_in": "r²SCAN", "starting_structure": "a measured one from the Crystallography Open Database"}, "ground_state": {"method": "r²SCAN", "program": "dft", "energy_above_hull_meV_per_atom": 0, "magnetic_order": "antiferromagnetic"}, "notes_on_the_results": {"notes": ["As a check, a set that samples the zone more coarsely (one special wavevector, in a supercell of 40 atoms) gives a mean coefficient of 7.0 × 10⁻⁶/K and a mean Grüneisen parameter of 1.40, both at 300 K. Along an axis the two sets' coefficients differ by up to 1.6 × 10⁻⁶/K. Both sets were chosen by the learned potential PET-OMat, which gives 8.5 × 10⁻⁶/K for the mean coefficient at 300 K, on a structure that the potential relaxed and DFT didn't.", "In the coarser set of wavevectors, the Grüneisen parameters of the groups of modes differ by up to 0.18, and their mean frequencies by up to 2%.", "Modes with a negative Grüneisen parameter cancel under 1% of what the rest adds to the mean coefficient. In the coarser set that share is 0%.", "In DFT the crystal has no imaginary mode at the wavevectors that were calculated for these numbers, near the volume that zero-point motion gives it. It is stable throughout the zone in the learned potential PET-OMat, on a structure that the potential relaxed and DFT didn't.", "A separate calculation of its harmonic spectrum, by frozen waves, found no imaginary mode at its own wavevectors."]}, "run_times": {"this_property": ["The learned potential PET-OMat, relaxation, and quasi-harmonic phonons in supercells (20-atom unit cell): 4.5 min on 4 vCPUs (AMD EPYC).", "r²SCAN single point, 222 runs (spin-polarised): from 13 s (20 atoms, 120 k-points) to 1.8 min (40 atoms, 30 k-points) on 16 vCPUs, summing to 2.9 h.", "Together these used 47 vCPU-hours."]}}